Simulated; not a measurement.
{"formula": "MnPd6Cu", "space_group": "P4/mmm", "property": "Bader charges", "method": {"name": "r²SCAN, with Bader's analysis of the density", "program": "our DFT code", "known_error": "In our tests on over 100 crystals, our DFT code's and VASP's mean charges of an element differed by 0.01 e in the median, and by about 0.3 e at most, in perchlorates, where our DFT code's match a calculation with all the electrons."}, "notes": ["Sites are numbered by element in the order of the structure's list, and are given only where an element's atoms differ by 0.05 e or more.", "A Bader charge is not an oxidation state: in a salt it's usually smaller, and in an alloy it also counts how the atoms share the space.", "Our own script averages the atoms' charges, and gives any maximum of the density on a bond between two like atoms of a non-metal or metalloid to those atoms.", "Electrons between the atoms, as in an electride, count as an atom's unless the density has a maximum there.", "The remaining notes are on the crystal's structure and ground state.", "r²SCAN can give a metal moments that are too large, or that the real one lacks, and can choose the wrong order."], "structure": {"cell": {"a": 3.871, "c": 7.746}, "sites": [["Mn", "1a", 0, 0, 0], ["Pd", "1c", 0.5, 0.5, 0], ["Pd", "1d", 0.5, 0.5, 0.5], ["Pd", "4i", 0, 0.5, 0.2534], ["Cu", "1b", 0, 0, 0.5]], "relaxed_in": "r²SCAN", "starting_structure": "a calculated one from the Alexandria database"}, "values": {"mean_charges_e": {"Mn": 0.99, "Pd": -0.22, "Cu": 0.31}, "charges_of_unlike_sites_e": {"Pd1": -0.31, "Pd2": -0.12, "Pd3": -0.22}, "mean_basin_volumes_Å3": {"Mn": 10.7, "Pd": 15.7, "Cu": 11.3}}, "ground_state": {"method": "r²SCAN", "program": "our DFT code", "energy_above_hull_meV_per_atom": 15, "magnetic_order": "antiferromagnetic"}, "run_times": {"this_property": ["Our DFT code, r²SCAN single point with Bader charges (16 atoms, 392 k-points, spin-polarised): 29 s on 16 vCPUs (AMD EPYC)."]}}